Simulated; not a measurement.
{"case": "O as an interstitial at the interface of ScSi(010) on Si(001)", "method": "The results below are calculated by density functional theory, and not measured. Each follows the name of its functional. The learned potential PET-MAD relaxed 179 starting structures. From its lowest, the roomiest holes and displacements of the best, r²SCAN in our DFT code (PAW, 500 eV, Gaussian smearing of 0.1 eV) relaxed 23 to 0.02 eV/Å on a shifted 3×3 k-mesh, and gave the listed sites' values on 6×6. The slab has a dipole correction. Its two ends are held, at the distance that PET-MAD's relaxation or else the clean cell gave, unless r²SCAN's stress across it was over 0.3 GPa and so reset that. HSE06, also in our DFT code, ran on the whole cell at r²SCAN's structures. Its value is its difference from r²SCAN on 4×4, added to r²SCAN's. Taking that on 3×3 instead moves the energies and shifts that are given by up to 0.04 eV. For 3 of HSE06's sites our DFT code warned that a state with a gap or unpaired electrons might lie lower, which wasn't pursued. Band edges are the bulk crystal's in the same functional, placed in the cell by the potential at its atoms. For the lower density, only each region's lowest site, and any undistorted rival of a distorted one, were relaxed again by r²SCAN in a wider cell, with spin where they had it and values on 2×2. The meshes leave a change of under about 0.03 eV between the densities unresolved. A site has spin only where a moment is given. Nothing has spin–orbit coupling.", "check_against_measurements": "This method failed its check against measurements: r²SCAN missed 14 segregation and partition energies at silicides and germanides by 0.46 eV (root mean square), against 0.28 eV for guessing zero, though nearly all of those rest on one study each and about half weren't at equilibrium. Its shifts at the lowest site missed 22 measured changes in the effective barrier, mostly at unknown densities of dopant, by 0.26 eV, against 0.29 eV for guessing no change, and had the right sign for only 11 of the 15 that were 0.1 eV or more. No measurement tested the segregation energy from the semiconductor's interior, which site is lowest, the barriers themselves, or any value in HSE06 or at the lower density.", "numerical_checks": "In 24 cases at contacts, r²SCAN single points in VASP came within 0.08 eV of our DFT code's for one segregation energy each and any shift, and a finer k-mesh moved those by up to 0.04 eV. A longer search found no lower site for that energy but for a form of Se in Si that only a dense sheet can take. A slab thinner by a fifth moved four dopants' energies at one contact by up to 0.07 eV from the semiconductor's interior and 0.13 eV from the metal's.", "limits": "This is one ordered interface at 0 K, with one dopant atom in each cell. It has no steps, dislocations, vacancies, clusters or second phases, which can dominate a real sample, and nothing tests whether so much of the dopant would dissolve.", "interface": "Calculated figures here are r²SCAN's, unless another method is named. ScSi (CrB type, space group Cmcm, with a = 3.99, b = 9.89 and c = 3.66 Å before straining) is laid with its (010) face on Si(001), and its [1 0 0] direction along the semiconductor's [1 1 0]. The semiconductor has r²SCAN's own lattice, and the contact is strained to fit it, by −3.5% along that direction and +5.1% across it. That leaves it under a mean tension of 1.7 GPa, which a relaxed film lacks. That stress lowers a dopant's energy inside the contact by about 0.05 eV for each 5 Å³ that it adds, and does the opposite for one that shrinks the crystal. This orientation was picked because it fits a small cell, and needn't be the one in which a real film grows. The Si ends in a plane of 4 Si. The next plane has 4 Sc, and the one over it 4 Sc. The bonds from the semiconductor to the contact, up to 1.2 times the sum of the covalent radii, are 28 Si–Sc of 2.73 to 2.82 Å. The slab has 29 Å of the semiconductor under 15 Å of the contact. The contact's far face is held on the strained crystal's sites, and is bare. Hydrogen closes every bond of the semiconductor's far face. In r²SCAN the Fermi level lies in or close to the conduction band, so carriers bend the bands, by 0.09 eV between a depth of 8 Å and where the barrier is read. The learned potential PET-MAD searched over where each crystal ends and how the two lie, with single atoms of Sc and Si added or removed, and r²SCAN relaxed 6 of its lowest structures. The lowest of those was taken. Short anneals with that potential then found no lower arrangement of the same atoms. The search may have missed a lower structure, and kept only abrupt ones, so any mixing or further reaction of the two crystals is left out. The structure wasn't compared with a measured one.", "definitions": "The segregation energy is that of the cell with O on the lowest site found at the interface, less that with it on the lowest found in one side's interior, both as an interstitial. It is negative where the dopant prefers the interface, which reaches from about 3.8 Å under the boundary to 3.8 Å over it. The boundary is the height at which Si, below, meets ScSi. The energies in sites count from that lowest site at the interface. Every cell is neutral and has one dopant, so in an interior too the dopants form a sheet. Its carriers can pass to the other side, 1 to 2 nm away, so that reference isn't a bulk crystal's at a set Fermi level. The shift is the doped cell's barrier for electrons less the clean cell's, from the electrostatic potential at the deep atoms of each side, so that it includes any band bending in the first 1 to 2 nm. The barrier for holes changes by as much the other way. A barrier lies between the Fermi level and a band edge of bulk Si, and is negative where the Fermi level is in that band. O was also tried in place of Sc or Si, with DFT only where the potential put that near the lowest. Sites that replace different atoms are compared at the chemical potentials that the crystals Si and ScSi set.", "warnings": ["Some of these results are doubtful; see the notes after them."], "dopant_density_in_1e14_per_cm2": 1.69, "segregation_energy_eV": {"from the interior of Si": {"r2SCAN": -1.24, "HSE06": -1.23}, "from the interior of ScSi": {"r2SCAN": -0.05, "HSE06": -0.09}}, "electron_barrier_shift_eV": {"r2SCAN": 0.02, "HSE06": 0.05}, "lowest_site_at_the_interface": {"relaxed_in": "r2SCAN", "place": "the interface", "sort": "as an interstitial", "height_over_the_boundary_A": 1.4, "neighbours": "4 Sc at 2.09 to 2.13 Å"}, "partition_energy_eV": {"inside ScSi less inside Si": {"r2SCAN": -1.19, "HSE06": -1.14}}, "barriers_eV": {"r2SCAN": {"clean": {"for electrons": -0.04, "for holes": 0.82}, "doped": {"for electrons": -0.02, "for holes": 0.8}}, "HSE06": {"clean": {"for electrons": -0.01, "for holes": 1.16}, "doped": {"for electrons": 0.04, "for holes": 1.11}}}, "at_a_lower_density_in_r2SCAN": {"dopant_density_in_1e14_per_cm2": 0.42, "segregation_energy_eV": {"from the interior of Si": -1.13, "from the interior of ScSi": -0.07}, "electron_barrier_shift_eV": 0.0, "neighbours_at_the_interface": "4 Sc at 2.09 to 2.13 Å"}, "sites": [{"relaxed_in": "r2SCAN", "place": "the interior of Si", "sort": "as an interstitial", "height_over_the_boundary_A": -14.2, "neighbours": "2 Si at 1.62 to 1.63 Å", "counts_as_the_interface": false, "energy_eV": {"r2SCAN": 1.24}}, {"relaxed_in": "r2SCAN", "place": "the interior of Si", "sort": "as an interstitial", "height_over_the_boundary_A": -12.9, "neighbours": "2 Si at 1.62 to 1.63 Å", "counts_as_the_interface": false, "energy_eV": {"r2SCAN": 1.24, "HSE06": 1.23}}, {"relaxed_in": "r2SCAN", "place": "the interface", "sort": "as an interstitial", "height_over_the_boundary_A": 0.5, "neighbours": "1 Si at 1.71 Å and 3 Sc at 2.10 to 2.19 Å", "counts_as_the_interface": true, "energy_eV": {"r2SCAN": 0.36}, "electron_barrier_shift_eV": {"r2SCAN": 0.01}}, {"relaxed_in": "r2SCAN", "place": "the interface", "sort": "as an interstitial", "height_over_the_boundary_A": 1.3, "neighbours": "4 Sc at 2.03 to 2.08 Å", "counts_as_the_interface": true, "energy_eV": {"r2SCAN": 0.62}, "electron_barrier_shift_eV": {"r2SCAN": 0.01}}, {"relaxed_in": "r2SCAN", "place": "the interface", "sort": "as an interstitial", "height_over_the_boundary_A": 1.4, "neighbours": "4 Sc at 2.09 to 2.13 Å", "counts_as_the_interface": true, "energy_eV": {"r2SCAN": 0.0, "HSE06": 0.0}, "electron_barrier_shift_eV": {"r2SCAN": 0.02, "HSE06": 0.05}}, {"relaxed_in": "r2SCAN", "place": "the interface", "sort": "as an interstitial", "height_over_the_boundary_A": 2.0, "neighbours": "1 Si at 1.68 Å and 3 Sc at 1.97 to 2.31 Å", "counts_as_the_interface": true, "energy_eV": {"r2SCAN": 1.04}, "electron_barrier_shift_eV": {"r2SCAN": 0.01}}, {"relaxed_in": "r2SCAN", "place": "the interior of ScSi", "sort": "as an interstitial", "height_over_the_boundary_A": 6.5, "neighbours": "4 Sc at 2.07 to 2.15 Å", "counts_as_the_interface": false, "energy_eV": {"r2SCAN": 0.05, "HSE06": 0.09}}, {"relaxed_in": "r2SCAN", "place": "the interior of ScSi", "sort": "as an interstitial", "height_over_the_boundary_A": 11.0, "neighbours": "4 Sc at 2.07 to 2.16 Å", "counts_as_the_interface": false, "energy_eV": {"r2SCAN": 0.14}}], "change_in_an_electrons_potential_energy": {"about": "In r²SCAN, with the dopant on that lowest site: the median over the other atoms in slices of 4 Å, against the deep atoms of Si.", "height_over_the_boundary_A": [-29, -26, -22, -18, -14, -10, -6, -2, 2, 6, 10, 14], "eV": [0.0, 0.0, 0.0, 0.0, 0.0, 0.01, 0.03, 0.0, -0.1, -0.04, -0.02, -0.02]}, "structures": {"about": "Cartesian positions in Å, both relaxed in r²SCAN. The doped one has the lowest site at the interface, and began from PET-MAD's relaxed structure. Atoms count from 1.", "cell": [[7.6993, 0.0, 0.0], [0.0, 7.6993, 0.0], [0.0, 0.0, 58.3135]], "boundary_z": 36.73, "held_atoms": [1, 2, 9, 10, 17, 18, 25, 26, 33, 34, 35, 36, 37, 38, 39, 40, 123, 124, 131, 132, 139, 140, 147, 148], "clean": ["Si 1.607 5.764 7.814", "Si 1.955 7.689 9.099", "Si 3.876 3.839 10.459", "Si 3.839 5.764 11.820", "Si 5.763 1.915 13.182", "Si 5.765 3.840 14.543", "Si 7.690 7.690 15.905", "Si 7.689 1.916 17.267", "Si 1.607 1.914 7.814", "Si 1.955 3.839 9.099", "Si 3.876 7.689 10.460", "Si 3.839 1.915 11.820", "Si 5.763 5.765 13.181", "Si 5.765 7.689 14.543", "Si 7.690 3.840 15.905", "Si 7.689 5.765 17.268", "Si 5.457 5.764 7.813", "Si 5.805 7.689 9.099", "Si 0.026 3.840 10.459", "Si 7.688 5.764 11.820", "Si 1.914 1.915 13.182", "Si 1.916 3.840 14.543", "Si 3.840 7.690 15.905", "Si 3.840 1.916 17.267", "Si 5.457 1.914 7.814", "Si 5.805 3.839 9.099", "Si 0.026 7.689 10.460", "Si 7.688 1.915 11.820", "Si 1.914 5.765 13.182", "Si 1.916 7.690 14.543", "Si 3.840 3.841 15.905", "Si 3.840 5.765 17.267", "H 0.133 5.764 7.613", "H 2.172 5.764 6.440", "H 2.174 1.914 6.441", "H 0.134 1.914 7.611", "H 3.983 5.764 7.611", "H 6.024 5.764 6.440", "H 3.983 1.914 7.613", "H 6.022 1.914 6.440", "Si 1.915 5.766 18.630", "Si 1.915 7.691 19.992", "Si 3.839 3.841 21.354", "Si 3.840 5.766 22.716", "Si 5.764 1.917 24.078", "Si 5.765 3.842 25.441", "Si 7.690 7.691 26.803", "Si 7.690 1.917 28.165", "Si 1.915 5.766 29.527", "Si 1.915 7.691 30.888", "Si 3.840 3.840 32.250", "Si 1.915 1.916 18.630", "Si 1.915 3.841 19.992", "Si 3.839 7.691 21.354", "Si 3.840 1.917 22.716", "Si 5.764 5.766 24.078", "Si 5.765 7.691 25.441", "Si 7.690 3.841 26.803", "Si 7.690 5.766 28.165", "Si 1.915 1.916 29.527", "Si 1.915 3.841 30.888", "Si 3.840 7.690 32.250", "Si 5.764 5.766 18.630", "Si 5.764 7.691 19.992", "Si 7.689 3.841 21.354", "Si 7.689 5.766 22.716", "Si 1.915 1.917 24.078", "Si 1.915 3.842 25.441", "Si 3.840 7.691 26.803", "Si 3.840 1.917 28.165", "Si 5.765 5.766 29.527", "Si 5.765 7.691 30.888", "Si 7.690 3.841 32.250", "Si 5.764 1.916 18.630", "Si 5.764 3.841 19.992", "Si 7.689 7.691 21.354", "Si 7.689 1.917 22.716", "Si 1.915 5.766 24.078", "Si 1.915 7.691 25.441", "Si 3.840 3.841 26.803", "Si 3.840 5.766 28.165", "Si 5.765 1.916 29.527", "Si 5.765 3.841 30.888", "Si 7.690 7.690 32.250", "Si 3.840 5.765 33.601", "Si 5.765 1.916 34.951", "Si 5.765 3.841 36.452", "Sc 3.840 1.916 37.020", "Sc 5.765 3.842 39.175", "Si 3.840 1.917 39.767", "Sc 3.840 7.691 41.947", "Si 5.765 1.917 41.341", "Si 3.840 1.916 33.601", "Si 5.765 5.765 34.951", "Si 5.764 7.690 36.452", "Sc 3.840 5.765 37.020", "Sc 5.765 7.691 39.175", "Si 3.840 5.766 39.767", "Sc 3.840 3.842 41.946", "Si 5.765 5.767 41.341", "Si 7.690 5.765 33.601", "Si 1.915 1.916 34.951", "Si 1.915 3.841 36.452", "Sc 7.690 1.915 37.020", "Sc 1.915 3.842 39.175", "Si 7.690 1.917 39.767", "Sc 7.690 7.692 41.947", "Si 1.915 1.917 41.341", "Si 7.690 1.916 33.601", "Si 1.915 5.765 34.951", "Si 1.916 7.690 36.452", "Sc 7.690 5.766 37.020", "Sc 1.916 7.691 39.175", "Si 7.690 5.767 39.767", "Sc 7.690 3.842 41.946", "Si 1.915 5.767 41.341", "Sc 1.915 5.769 44.113", "Si 7.690 3.844 44.716", "Sc 7.689 1.919 46.881", "Sc 1.914 3.844 49.073", "Si 7.689 1.919 49.648", "Si 1.915 3.844 46.290", "Sc 7.689 7.694 51.813", "Si 1.914 1.920 51.221", "Sc 1.915 1.919 44.113", "Si 7.690 7.693 44.716", "Sc 7.689 5.769 46.881", "Sc 1.915 7.694 49.073", "Si 7.689 5.769 49.648", "Si 1.915 7.694 46.290", "Sc 7.689 3.845 51.813", "Si 1.914 5.769 51.221", "Sc 5.765 5.769 44.113", "Si 3.840 3.844 44.716", "Sc 3.840 1.919 46.881", "Sc 5.764 3.844 49.073", "Si 3.839 1.920 49.648", "Si 5.765 3.844 46.290", "Sc 3.839 7.694 51.813", "Si 5.764 1.920 51.221", "Sc 5.765 1.919 44.113", "Si 3.840 7.693 44.716", "Sc 3.840 5.769 46.881", "Sc 5.764 7.694 49.073", "Si 3.839 5.769 49.648", "Si 5.765 7.693 46.290", "Sc 3.839 3.845 51.813", "Si 5.764 5.769 51.221"], "doped": ["Si 1.607 5.764 7.694", "Si 1.955 7.689 8.979", "Si 3.876 3.839 10.338", "Si 3.838 5.764 11.699", "Si 5.763 1.915 13.061", "Si 5.765 3.840 14.422", "Si 7.690 7.690 15.784", "Si 7.688 1.915 17.146", "Si 1.607 1.914 7.693", "Si 1.955 3.839 8.979", "Si 3.876 7.689 10.339", "Si 3.838 1.915 11.699", "Si 5.763 5.765 13.060", "Si 5.765 7.690 14.422", "Si 7.689 3.840 15.784", "Si 7.689 5.765 17.146", "Si 5.457 5.764 7.693", "Si 5.805 7.689 8.979", "Si 0.026 3.840 10.339", "Si 7.688 5.764 11.699", "Si 1.913 1.915 13.061", "Si 1.915 3.840 14.422", "Si 3.840 7.690 15.784", "Si 3.839 1.915 17.146", "Si 5.457 1.914 7.693", "Si 5.805 3.839 8.978", "Si 0.026 7.689 10.339", "Si 7.688 1.915 11.699", "Si 1.914 5.765 13.060", "Si 1.915 7.690 14.422", "Si 3.840 3.840 15.784", "Si 3.839 5.765 17.146", "H 0.133 5.764 7.493", "H 2.172 5.764 6.320", "H 2.174 1.914 6.320", "H 0.134 1.914 7.491", "H 3.983 5.764 7.490", "H 6.024 5.764 6.320", "H 3.983 1.914 7.493", "H 6.022 1.914 6.320", "Si 1.914 5.765 18.508", "Si 1.913 7.691 19.869", "Si 3.837 3.840 21.232", "Si 3.835 5.766 22.592", "Si 5.761 1.917 23.957", "Si 5.760 3.844 25.315", "Si 7.681 7.689 26.679", "Si 7.675 1.916 28.036", "Si 1.909 5.766 29.406", "Si 1.909 7.706 30.750", "Si 3.818 3.832 32.125", "Si 1.914 1.916 18.507", "Si 1.913 3.840 19.869", "Si 3.837 7.691 21.232", "Si 3.836 1.916 22.595", "Si 5.761 5.766 23.951", "Si 5.759 7.688 25.315", "Si 7.681 3.844 26.679", "Si 7.682 5.766 28.046", "Si 1.909 1.917 29.380", "Si 1.908 3.827 30.751", "Si 3.819 7.702 32.126", "Si 5.764 5.765 18.508", "Si 5.763 7.690 19.870", "Si 7.688 3.840 21.232", "Si 7.687 5.766 22.593", "Si 1.911 1.917 23.958", "Si 1.910 3.842 25.320", "Si 3.838 7.688 26.680", "Si 3.841 1.917 28.036", "Si 5.759 5.766 29.413", "Si 5.759 7.691 30.779", "Si 7.699 3.832 32.127", "Si 5.764 1.916 18.508", "Si 5.763 3.841 19.870", "Si 7.688 7.691 21.232", "Si 7.686 1.916 22.595", "Si 1.911 5.766 23.957", "Si 1.910 7.691 25.320", "Si 3.838 3.844 26.679", "Si 3.836 5.766 28.046", "Si 5.758 1.916 29.412", "Si 5.759 3.842 30.778", "Si 7.699 7.702 32.126", "Si 3.793 5.767 33.458", "Si 5.759 1.918 34.834", "Si 5.759 3.940 36.213", "Sc 3.916 1.918 37.073", "Sc 5.761 3.795 39.072", "Si 3.720 1.919 39.889", "Sc 3.860 7.670 41.946", "Si 5.762 1.919 41.363", "Si 3.813 1.918 33.500", "Si 5.760 5.767 34.731", "Si 5.760 7.595 36.212", "Sc 3.821 5.768 36.981", "Sc 5.761 7.741 39.072", "Si 3.851 5.768 39.725", "Sc 3.860 3.867 41.946", "Si 5.762 5.768 41.309", "Si 7.727 5.767 33.458", "Si 1.911 1.918 34.901", "Si 1.911 3.810 36.412", "Sc 7.603 1.919 37.072", "Sc 1.912 3.841 39.150", "Si 7.802 1.919 39.889", "Sc 7.664 7.670 41.946", "Si 1.912 1.919 41.426", "Si 7.706 1.917 33.502", "Si 1.911 5.767 34.889", "Si 1.910 7.725 36.412", "Sc 7.700 5.767 36.981", "Sc 1.912 7.695 39.150", "Si 7.671 5.768 39.725", "Sc 7.663 3.867 41.946", "Si 1.912 5.768 41.309", "Sc 1.913 5.769 44.101", "Si 7.688 3.844 44.717", "Sc 7.681 1.919 46.881", "Sc 1.914 3.844 49.074", "Si 7.689 1.920 49.651", "Si 1.913 3.845 46.294", "Sc 7.689 7.694 51.814", "Si 1.914 1.920 51.221", "Sc 1.913 1.919 44.152", "Si 7.688 7.694 44.717", "Sc 7.687 5.769 46.883", "Sc 1.914 7.694 49.074", "Si 7.689 5.769 49.651", "Si 1.913 7.693 46.294", "Sc 7.689 3.845 51.814", "Si 1.914 5.769 51.221", "Sc 5.762 5.769 44.106", "Si 3.837 3.844 44.717", "Sc 3.845 1.919 46.881", "Sc 5.763 3.845 49.072", "Si 3.838 1.920 49.651", "Si 5.763 3.849 46.294", "Sc 3.839 7.694 51.814", "Si 5.764 1.920 51.221", "Sc 5.762 1.919 44.108", "Si 3.837 7.694 44.717", "Sc 3.839 5.769 46.883", "Sc 5.763 7.693 49.072", "Si 3.838 5.769 49.651", "Si 5.763 7.688 46.294", "Sc 3.839 3.845 51.814", "Si 5.764 5.769 51.221", "O 5.760 1.918 38.064"]}, "notes_on_the_results": {"warnings": ["In r²SCAN the Fermi level of the clean and doped cells lies at or past a band edge of Si. Carriers then limit the shift, which depends on the method's gap and the slab's thickness.", "In HSE06 the Fermi level of the clean and doped cells lies at or past a band edge of Si. Carriers then limit the shift, which depends on the method's gap and the slab's thickness."]}, "run_times": ["r²SCAN relaxation in our DFT code, 27 runs (148 to 149 atoms): 152 to 597 s each on 16 vCPUs (AMD EPYC).", "search of the dopant's sites with the learned potential PET-MAD (148 atoms): 486 s on 16 vCPUs (AMD EPYC).", "r²SCAN single point in our DFT code, 18 runs (2 to 149 atoms): 3 to 722 s each on 16 vCPUs (AMD EPYC).", "run in our DFT code that needed a larger machine, 2 runs (149 atoms): 517 to 700 s each on 16 vCPUs (AMD EPYC).", "r²SCAN single point in our DFT code, 3 runs (149 to 593 atoms): 311 to 719 s each on 32 vCPUs (AMD EPYC).", "HSE06 single point in our DFT code, 8 runs (148 to 149 atoms): 220 to 396 s each on 32 vCPUs (AMD EPYC).", "run in our DFT code that needed a larger machine, 4 runs (592 to 593 atoms): 538 to 1,292 s each on 60 vCPUs (AMD EPYC, Intel Xeon).", "r²SCAN relaxation in our DFT code, 4 runs (592 to 593 atoms): 630 to 1,486 s each on 60 vCPUs (Intel Xeon).", "run in our DFT code that needed a larger machine, 3 runs (592 to 593 atoms): 289 to 910 s each on 32 vCPUs (AMD EPYC).", "r²SCAN single point in our DFT code, 3 runs (592 to 593 atoms): 400 to 610 s each on 60 vCPUs (Intel Xeon).", "r²SCAN band edges of a bulk crystal in our DFT code, 2 runs (2 atoms): 5 s each on 16 vCPUs (AMD EPYC).", "HSE06 band edges of a bulk crystal in our DFT code (2 atoms): 7 s on 16 vCPUs (AMD EPYC)."]}